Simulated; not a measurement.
{"defect": "a vacancy of O", "passivant": "2 F", "place": "0.8 Å into the amorphous Al₂O₃ from interface 1, the Ga face, (0001), of Al₀.₂₅Ga₀.₇₅N under Al₂O₃", "stack": "Al₂O₃ on Al₀.₂₅Ga₀.₇₅N(0001)", "series": ["the passivants of one O vacancy (at O161, a vacancy of O) in a stack of Al₂O₃ on Al₀.₂₅Ga₀.₇₅N(0001), by the passivant"], "model": "The clean cell has 285 atoms and is 11.5 × 11.5 Å in the plane. It repeats 13 Å of Al₀.₂₅Ga₀.₇₅N and 11 Å of amorphous Al₂O₃, with no vacuum. The cell is a periodic stack of 13 Å of Al₀.₂₅Ga₀.₇₅N(0001), at GaN's r²SCAN lattice in the plane, and 11 Å of amorphous Al₂O₃, of about 3.2 g/cm³. The alloy's Al atoms lie at random, while its band edges are those of an ordered crystal. The channel's two faces have 12 N–Al, 10 Ga–O, 4 Al–O, 3 N–H and 1 Ga–H bonds. The film has just enough oxygen to close every shell. The learned potentials NEP89 and PET-MAD melted the film and cooled it over about 110 ps, with restraints that kept the faces' chosen bonds, the layers and a small dipole, and hindered its crystallising. It was chosen from several such quenches for a clean gap and a weak field in the channel, in r²SCAN, as Al₂O₃ on GaN(0001), whose elements were then changed. r²SCAN made and undid 24 defects in it, to let it settle, and relaxed its atoms and its period. A real interface has many local structures, and this is only one model. The disorder of so small a cell leaves a built-in field of about 0.6 V/nm in the film, in HSE06, which shifts its levels with depth. The Al₂O₃ has partly ordered, following the crystal, with its O in five planes, so it is no true glass, though its band edges are taken as the glass's.", "method": "Plane-wave PAW DFT in our DFT code, with waves that fade out about a cutoff of 510 eV and end at 561, the one k-point (¼, ¼, ¼) and 0.01 eV of Gaussian smearing. The meta-GGA r²SCAN and the screened hybrid HSE06 each relaxed all the atoms, at a fixed lattice. The learned potential PET-MAD, which knows no charge, relaxed 50 starts of the bare defect and 58 with the passivant, and proposed their forms. Rough neutral single points, and then the relaxed states' orbitals, suggested which charges could be stable with the Fermi level between about -0.3 and 5.1 eV on HSE06's scale below. No charge past ±4 was tried, nor past ±2 in a cell that differs from the clean one only by an O atom or an added H. r²SCAN relaxed the likeliest forms, and any that were built by rule, with the charge +2, +1 or 0 when bare and +2, +1 or 0 with the passivant. In each charge that the bare defect or the passivated one held, it also relaxed any new form among the lowest two that another learned potential found from those forms and 32 or more distortions. For the bare and the passivated defect that search had two rounds, whose starts and forms are counted together, repeats included. The second had more and other distortions, and handed up to twice as many forms to r²SCAN. HSE06 relaxed the lowest of them, and further starts. Each charge's lowest state was then solved again with a free spin and a search for lower electronic states. A charge counts only if it stays at the defect, and its periodic images are removed by this study's own solution of Komsa and Pasquarello's model for layered dielectrics. The single points are only of the charges that HSE06 holds. So small a cell can't show a shallow level. A layer's band edges are calculated apart, in the same functional on a k-mesh, and lined up by the potential at its inner atoms. They are the bulk material's, and lack a thin layer's confinement, though a monolayer's are those of the lone sheet. A crystal's have r²SCAN's shift from spin–orbit coupling, which nothing else has, and a glass's lie in the tails of its bands. No energy has vibrations or temperature.", "known_errors": "Against 10 measured activation energies of H₂'s reaction with dangling bonds and of the H's loss, with zero-point terms, HSE06 was 0.35 eV off on average (16% of their size). That missed our marks, but beat predicting no change between like cases. The others' mean misses were: HISS 0.36 eV (17%), r²SCAN 0.39 eV (18%). At the Si and Ge of a channel, its barriers counted from H₂ in the gas were on average 0.33 eV too low (21%), and its energies to free an H atom 0.48 eV too high (18%). Some of the measured barriers count from H₂ dissolved in the oxide, which could move that first error by 0.1 eV (6%) either way. Those are all in Si, SiGe, SiC or SiO₂, and no other material's, passivant's or step's energy was checked. r²SCAN's anharmonic X–H stretches were on average 2.6% from 12 measured ones, some of them on free surfaces. That failed our check, as it did no better between like cases than predicting no change. Against 10 measured levels of dangling bonds at Si and SiC under SiO₂, HSE06 was 0.58 eV off on average (28% of the gap). That failed our check, as it did no better between like cases than predicting no change. On Si its +1/0 levels were on average 0.31 eV too low (28%), and its 0/−1 levels 0.13 eV too high (12%). On SiC those of a C adatom over a second-layer C, which may not be the measured centre, were 2.01 eV too high (62%). On the hollow site, which was tried afterwards, its +1/0 level was 0.43 eV too low (13%), and its 0/−1 level 0.92 eV too high (28%). Against 46 measured levels of main-group defects in bulk crystals, placed in the middle of such stacks' channels, HSE06 gave a value for 43, and was 0.13 eV off on average (7% of the gap). That missed our marks, but beat predicting no change between like cases. Against 24 measured levels of transition metals placed likewise, HSE06 was 0.18 eV off on average (13% of the gap). That passed our check. Against 9 measured levels in insulators, which are less surely assigned, HSE06 gave a value for 7, and was 0.54 eV off on average (8% of the insulator's calculated gap), mostly too low. That missed our marks, but beat predicting no change between like cases. Against 36 measured valence offsets at insulators, HSE06 was 0.73 eV off on average (36% of their size), mostly too low. That missed our marks, but beat predicting no change between like cases. HSE06's isotropic hyperfine couplings were a median of 22% from 9 measured ones. That missed our marks, but beat predicting no change between like cases. This stack's HSE06 barrier for holes from Al₀.₂₅Ga₀.₇₅N into amorphous Al₂O₃, at its (0001) face, is 0.77 eV (77%) under the median of 2 laboratories' measurements. This stack's HSE06 barrier for electrons from Al₀.₂₅Ga₀.₇₅N into amorphous Al₂O₃, at its (0001) face, is 0.64 eV (30%) under one laboratory's measurement. A 4×4 k-mesh moved r²SCAN's formation energies of seven defects by up to 0.03 eV (about 1%) in a stack on Si that is 12 Å wide, and a Si vacancy's by 0.18 eV (about 5%) in one of 11 Å. The search for forms had one round unless the method says two, and it can miss a lower one, above all in a glass. After one round, a harder search put some charge over 0.1 eV lower in r²SCAN in 18 of 70 random defects, by 0.55 eV on average (19% of those formation energies) and up to 1.3. After two, a third round did so in 8 of 50 others, by 0.47 eV on average (23% of those formation energies) and up to 1.0. A state with fewer than two unpaired electrons had our DFT code's light search for lower electronic states, and its standard one lowered none of 180 such states. In 139 defects, VASP's r²SCAN levels on the same structures differed by 0.02 eV on average (0.8% of the first layer's HSE06 gap). In 73 cases drawn at random, a wider search from another seed found a passivated form over 0.1 eV lower in r²SCAN for 21, by up to 3.44 eV (74% of its binding energy). In 69 cases, VASP's r²SCAN binding energy on the same structures differed by 0.03 eV on average (0.5%).", "notes": ["The lone interstitial: In HSE06's charge −1 it brings the new bonds Al173–O243, Al192–O263, Al248–F286 and Al252–F286.", "Bare: In r²SCAN charge +2 lies 0.18 eV lower, by its relaxation alone, once the defect has moved to a site nearby, which isn't counted here.", "Bare: No vacancy was annealed. An ionic glass can close up around an ionised one, so charge +2 may reach lower forms, which would raise its levels. In two bulk cells of amorphous IGZO, anneals gained 0.5 to 0.9 eV, though much of that may have been the glass's own ageing.", "Bare: The defect may have further levels in its own layer's wider gap, since a charge whose orbital lies in the bands of Al₀.₂₅Ga₀.₇₅N can't be kept on it here.", "With the passivant: Other charges were tried only in r²SCAN, which gave none that HSE06 took up. This cell can't show a shallow level.", "With the passivant: The defect may have further levels in its own layer's wider gap, since a charge whose orbital lies in the bands of Al₀.₂₅Ga₀.₇₅N can't be kept on it here."], "conventions": "Edges, levels and orbitals count from each functional's own valence edge of Al₀.₂₅Ga₀.₇₅N, where that layer comes nearest to the bare defect, though a lone interstitial inside that layer counts from the edge at its own place. A built-in field makes that edge vary with depth, which moves any energy that changes the charge. A binding energy is what it takes to remove the passivant, and a reaction energy is negative where passivation gives energy off. An energy at an edge or at mid-gap has the Fermi level there in Al₀.₂₅Ga₀.₇₅N, and each defect in its lowest held charge. Atoms keep their numbers in the clean stack, added ones follow those, and z runs across the layers. Each near atom is at its periodic image nearest the defect, so a bond may cross the cell's edge. An IAO charge is an atom's charge in our DFT code's intrinsic atomic orbitals.", "band_edges_eV": {"HSE06": {"Al₀.₂₅Ga₀.₇₅N": {"valence": 0.0, "conduction": 3.71}, "amorphous Al₂O₃": {"valence": -0.29, "conduction": 5.15}}, "HISS": {"Al₀.₂₅Ga₀.₇₅N": {"valence": 0.0, "conduction": 4.6}, "amorphous Al₂O₃": {"valence": -0.5, "conduction": 6.0}}, "TASK": {"Al₀.₂₅Ga₀.₇₅N": {"valence": 0.0, "conduction": 3.67}, "amorphous Al₂O₃": {"valence": -0.14, "conduction": 5.98}}, "r²SCAN": {"Al₀.₂₅Ga₀.₇₅N": {"valence": 0.0, "conduction": 2.89}, "amorphous Al₂O₃": {"valence": -0.03, "conduction": 4.34}}, "G₀W₀ from HSE06, in the bulk crystal, on HSE06's scale, with no like correction to the defect's levels": {"known_error": "G₀W₀'s edges aren't shown to be better than the hybrids'. It has no vertex terms or vibrations, its gap of Si is 1.41 eV, or 26% over the 1.12 measured at room temperature, and a start from r²SCAN made seven crystals' gaps 6 to 15% narrower.", "Al₀.₂₅Ga₀.₇₅N": {"valence": -0.83, "conduction": 3.65}}}, "binding_energy_eV": {"against 2 free F atoms": {"with both in charge 0": {"HSE06": 9.97, "HISS": 10.46, "r²SCAN": 10.56}, "at the valence edge": {"HSE06": 5.23, "HISS": 4.7, "r²SCAN": 7.06}, "at mid-gap": {"HSE06": 8.95, "HISS": 9.29, "r²SCAN": 9.95}, "at the conduction edge": {"HSE06": 9.97, "HISS": 10.46, "r²SCAN": 10.56}}, "against 2 separate atoms of interstitial F, as found at one place 5.2 Å into the amorphous Al₂O₃": {"at the valence edge, where HSE06 gives that the charge −1": {"HSE06": 1.73, "r²SCAN": 1.86}, "at mid-gap, where HSE06 gives that the charge −1": {"HSE06": 1.73, "r²SCAN": 1.86}, "at the conduction edge, where HSE06 gives that the charge −1": {"HSE06": -0.96, "r²SCAN": -0.43}}}, "reaction_energy_at_mid-gap_eV": {"exchanging atoms with F₂ molecules": {"HSE06": -7.4, "HISS": -8.0, "r²SCAN": -8.24}, "from 2 HF, giving off H₂": {"HSE06": -1.59, "HISS": -1.92, "r²SCAN": -2.61}}, "effect on the gap of Al₀.₂₅Ga₀.₇₅N": {"bare, it has a deep level in the gap; with the passivant, it is neutral across the gap": ["HSE06", "HISS", "r²SCAN"]}, "lowest_held_charges_as_the_Fermi_level_rises_through_that_gap": {"bare": {"HSE06": ["+2", "0"], "HISS": ["+2", "0"], "TASK": ["+2", "0"], "r²SCAN": ["+2", "0"]}, "passivated": {"HSE06": ["0"], "HISS": ["0"], "r²SCAN": ["0"]}}, "charge_transition_levels_eV": {"bare": {"+2/+1, which are never the lowest together in HSE06": {"HSE06": 2.42, "HISS": 2.91, "TASK": 1.93, "r²SCAN": 1.76}, "+2/0": {"HSE06": 2.37, "HISS": 2.88, "TASK": 1.86, "r²SCAN": 1.75}, "+1/0, which are never the lowest together in HSE06": {"HSE06": 2.32, "HISS": 2.85, "TASK": 1.8, "r²SCAN": 1.74}}, "passivated": "No deep level was found."}, "agreement_of_the_functionals": {"spread_of_the_binding_energy_at_mid-gap": "1.00 eV, or 11% of HSE06's binding energy", "all_give_the_reaction_with_the_elements_one_sign": true, "all_give_one_effect_on_the_gap": true}, "bare_at_mid-gap_in_HSE06": [{"charge": "+2", "net_spin_moment_mu_B": 0, "atoms": [{"atom": "Al211", "bonds_angstrom": {"O165": 1.707, "O164": 1.753, "O267": 1.778, "O232": 1.833}, "bond_angles_degrees": [94.3, 101.4, 103.7, 105.8, 113.2, 132.5], "iao_charge": 1.31, "iao_charge_in_the_clean_stack": 1.29}, {"atom": "Ga146", "bonds_angstrom": {"N128": 1.87, "N131": 1.874, "N132": 1.898}, "bond_angles_degrees": [116.3, 119.2, 120.3], "iao_charge": 0.93, "iao_charge_in_the_clean_stack": 0.94}, {"atom": "Al200", "bonds_angstrom": {"O278": 1.769, "O157": 1.824, "O162": 1.827, "O177": 1.872, "O232": 1.991}, "iao_charge": 1.33, "iao_charge_in_the_clean_stack": 1.29}], "distances_across_the_defect_angstrom": {"Al211–Al200": 3.42, "Al211–Ga146": 3.78, "Ga146–Al200": 3.86}, "largest_move_of_a_host_atom_angstrom": {"within 5 Å": 0.38, "beyond": 0.27}, "localised_orbitals": [{"eV": 3.51, "spin": "both", "filling": 0.0, "share_on_the_near_atoms": 0.59, "largest_shares": {"Ga146": 0.19, "N132": 0.08, "Al211": 0.05, "O164": 0.04}}], "included_correction_for_periodic_images_eV": 0.42}], "passivated_in_HSE06": [{"charge": "0", "net_spin_moment_mu_B": 0, "atoms": [{"atom": "F286", "bonds_angstrom": {"Al211": 1.859, "Ga146": 1.981, "Al200": 2.145}, "bond_angles_degrees": [104.2, 124.4, 128.0], "iao_charge": -0.44}, {"atom": "F287", "bonds_angstrom": {"Al279": 1.725, "Al214": 2.184}, "bond_angles_degrees": [113.6], "iao_charge": -0.52}, {"atom": "Al211", "bonds_angstrom": {"O165": 1.738, "O164": 1.813, "F286": 1.859, "O267": 1.884, "O232": 1.897}, "iao_charge": 1.32, "iao_charge_in_the_clean_stack": 1.29}, {"atom": "Ga146", "bonds_angstrom": {"N128": 1.893, "N131": 1.904, "N132": 1.939, "F286": 1.981}, "bond_angles_degrees": [84.2, 108.1, 112.4, 115.1, 115.9, 117.9], "iao_charge": 0.97, "iao_charge_in_the_clean_stack": 0.94}, {"atom": "Al200", "bonds_angstrom": {"O278": 1.812, "O157": 1.814, "O162": 1.859, "O177": 1.875, "O232": 2.0, "F286": 2.145}, "iao_charge": 1.32, "iao_charge_in_the_clean_stack": 1.29}, {"atom": "O156", "bonds_angstrom": {"Al141": 1.707, "Al214": 1.729}, "bond_angles_degrees": [132.7], "iao_charge": -0.94, "iao_charge_in_the_clean_stack": -0.87}, {"atom": "Al279", "bonds_angstrom": {"F287": 1.725, "O180": 1.783, "O155": 1.854, "O160": 1.861, "O238": 1.978}, "iao_charge": 1.36, "iao_charge_in_the_clean_stack": 1.33}, {"atom": "Al196", "bonds_angstrom": {"O181": 1.77, "O153": 1.794, "O163": 1.847, "O152": 1.847}, "bond_angles_degrees": [99.2, 102.8, 102.9, 107.9, 119.7, 121.6], "iao_charge": 1.36, "iao_charge_in_the_clean_stack": 1.34}], "distances_across_the_defect_angstrom": {"Al211–Al200": 3.16, "Al211–Ga146": 3.45, "Ga146–Al200": 3.65}, "new_bonds_angstrom": {"Ga146–F286": 1.98, "Al200–F286": 2.14, "Al211–F286": 1.86, "Al214–F287": 2.18, "Al279–F287": 1.72}, "broken_bonds_angstrom": {"O156–Al279": 2.91, "Al196–O234": 2.53}, "largest_move_of_a_host_atom_angstrom": {"within 5 Å": 1.09, "beyond": 0.23}, "included_correction_for_periodic_images_eV": 0.0, "near_atoms_angstrom": {"F286": [0.28, 0.8, -0.25], "F287": [-0.48, -1.57, 0.47], "Ga146": [0.08, 0.24, -2.14], "Al211": [1.86, 1.13, 0.68], "Al200": [-1.22, 1.84, 0.88], "O177": [-1.34, 0.32, 1.97], "O157": [-2.39, 0.95, -0.18], "Al214": [-2.4, -0.58, 0.8], "O164": [2.57, -0.43, 0.08], "O232": [0.56, 2.0, 1.77], "O246": [1.13, -0.7, 2.64], "N131": [1.4, -1.08, -2.51], "N128": [-1.66, -0.32, -2.63], "O156": [-2.74, -1.79, -0.38], "N132": [0.51, 2.09, -2.53], "Al279": [-0.51, -3.26, 0.78], "O162": [-1.1, 3.37, -0.17], "Al141": [-2.22, -2.03, -1.99], "O160": [1.05, -3.45, -0.22], "O165": [2.69, 2.42, -0.13], "O267": [3.13, 1.07, 2.07], "O278": [-2.24, 2.86, 1.98], "O238": [-2.12, -3.04, 1.9], "O180": [0.43, -3.71, 2.22], "O155": [-1.57, -4.51, -0.1], "O163": [4.04, -3.67, -0.08], "O153": [-5.48, -1.61, -0.22], "O152": [-4.5, -4.2, 0.01], "Al196": [5.63, -3.12, 0.68], "O181": [-5.58, -3.19, 2.43]}}], "higher_forms_with_the_passivant": {"charge 0": {"r²SCAN": [{"eV_higher": 0.08, "net_spin_moment_mu_B": 0, "new_bonds_angstrom": {"Ga140–O162": 2.04, "Al143–O162": 2.04, "Ga146–F286": 1.98, "Al147–F287": 1.8, "Al200–F287": 1.77, "Al211–F286": 1.82, "O212–Al228": 1.97, "Al214–O238": 2.11}, "broken_bonds_angstrom": {"O162–Al200": 3.38, "O212–Al230": 2.51}}, {"eV_higher": 1.15, "net_spin_moment_mu_B": 0, "new_bonds_angstrom": {"Ga146–F286": 2.1, "Ga146–F287": 1.97, "Al147–F286": 1.96, "Al200–F286": 1.76, "Al211–F287": 1.79, "O212–Al228": 1.98}}]}}, "charges_tried_and_not_held_with_the_passivant": {"r²SCAN": {"+2": "a hole lay in the stack's own filled states, wholly or in part", "+1": "an electron lay in the stack's own empty states, wholly or in part"}}, "run_times": ["r²SCAN relaxation in our DFT code, 30 runs (284 to 286 atoms): 55 to 692 s each on 16 vCPUs (AMD EPYC, Intel Xeon).", "search of the defect's forms with the learned potential PET-MAD, 6 runs (284 to 286 atoms): 166 to 492 s each on 16 vCPUs (AMD EPYC, Intel Xeon).", "r²SCAN single point with a search for lower states in our DFT code, 5 runs (284 to 286 atoms): 111 to 298 s each on 16 vCPUs (AMD EPYC, Intel Xeon).", "r²SCAN rough single points on the proposed forms in our DFT code, 15 runs (284 to 286 atoms): 74 to 148 s each on 16 vCPUs (AMD EPYC, Intel Xeon).", "relaxations with a learned potential, and not DFT, 10 runs (284 to 286 atoms): 6 to 20 s each on one shared H100.", "HSE06 relaxation in our DFT code (285 atoms): 322 s on 16 vCPUs (AMD EPYC).", "HSE06 single point with a search for lower states in our DFT code, 4 runs (284 to 285 atoms): 33 to 48 s each on one H200.", "HSE06 relaxation in our DFT code, 4 runs (284 to 286 atoms): 13 to 21 s each on one H200.", "HISS single point with a search for lower states in our DFT code, 4 runs (284 to 285 atoms): 49 to 76 s each on one H200.", "TASK single point with a search for lower states in our DFT code, 4 runs (284 to 285 atoms): 140 to 397 s each on 16 vCPUs (AMD EPYC, Intel Xeon).", "r²SCAN relaxation in our DFT code, 17 runs (285 to 286 atoms): 11 to 52 s each on one H100.", "r²SCAN single point with a search for lower states in our DFT code (286 atoms): 12 s on one H100.", "HSE06 relaxation in our DFT code (286 atoms): 15 s on one H100.", "HSE06 single point with a search for lower states in our DFT code, 2 runs (286 atoms): 37 s each on one H100.", "HISS single point with a search for lower states in our DFT code (286 atoms): 52 s on one H100."]}